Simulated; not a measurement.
{"formula": "Tl2ZrBr4Cl2", "space_group": "C2/m", "property": "spin–orbit splittings at the band edges", "method": {"name": "r²SCAN with spin–orbit coupling", "program": "dft", "known_error": "In our tests on 11 semiconductors with no atom heavier than tellurium, r²SCAN's split-off energies were typically 5% under the measured ones (in Carrier and Wei, arXiv:cond-mat/0403409), while its gaps are usually too narrow, and its spin splittings have had only one test against measurement (Sakano et al., arXiv:1205.3005)."}, "notes": ["The bands, and so the gap, were made self-consistent with spin–orbit coupling, with no atom moved.", "The crystal has an inversion, which with time reversal keeps every level twofold, so no band's spins are split.", "Coordinates of k are in the reciprocal axes of the conventional cell.", "The remaining notes are on the crystal's structure and ground state.", "The gap of a halide in r²SCAN+rVV10 is typically 25 to 35% too narrow, by our tests."], "structure": {"cell": {"a": 12.209, "b": 7.398, "c": 7.557, "beta": 127.58}, "sites": [["Tl", "4i", 0.2472, 0, 0.7317], ["Zr", "2a", 0, 0, 0], ["Br", "8j", 0.034, 0.2502, 0.789], ["Cl", "4i", 0.2486, 0, 0.3045]], "relaxed_in": "r²SCAN+rVV10", "starting_structure": "a calculated one from the Alexandria database"}, "values": {"r²SCAN_gap_without_the_coupling_eV": 3.03, "r²SCAN_gap_with_the_coupling_eV": 2.98, "valence_top_at": "near k = (0.99, 0.13, 0)", "conduction_bottom_at": "Γ", "valence_spin_splitting_meV": 0, "valence_spin_splitting_coefficient_α_eV_Å": 0, "conduction_spin_splitting_meV": 0, "conduction_spin_splitting_coefficient_α_eV_Å": 0}, "ground_state": {"method": "r²SCAN+rVV10", "program": "dft", "energy_above_hull_meV_per_atom": 0, "magnetic_order": "none"}, "notes_on_the_results": {"notes": ["Without the coupling, the conduction edge at Γ has three levels within 244 meV. With it, the second pair of levels there lies 241 meV higher than the first, and the third 254 meV higher. The closest fit to one threefold level has a split-off energy of 20 meV. That doesn't count as a value, since unrelated levels can fit so small an energy by chance.", "Without the coupling, the valence edge isn't a threefold level that lies clear of the other bands, so it gets no split-off energy."]}, "run_times": {"this_property": ["r²SCAN single point, 2 runs (9 atoms): 13 s (144 k-points) and 14 s (36 k-points) on 4 vCPUs (Intel Xeon).", "r²SCAN single point with band energies, 3 runs (9 atoms, 36 k-points): from 9 s (bands at 15 k-points) to 19 s (bands at 78 k-points) on 4 vCPUs (Intel Xeon), summing to 43 s.", "r²SCAN+SOC single point with band energies (9 atoms, 36 k-points, with a search for the band edges over many further k-points): 24 s on 16 vCPUs (Intel Xeon).", "Together these used 11 vCPU-minutes."]}}